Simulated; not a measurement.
{"formula": "InSb", "space_group": "P6_3mc", "property": "Seebeck coefficient against doping and temperature", "of": {"carriers": "holes"}, "method": {"name": "Boltzmann equation at a constant relaxation time, on HSE06's bands with spin–orbit coupling, as our own script fitted them to its levels and r²SCAN's", "program": "The DFT code and BoltzTraP2 26.3.1", "known_error": "In our tests on five undoped semimetals at 300 K, it had the wrong sign in two, and missed the measured coefficients by 8 to 79 μV/K, while it gave another, Fe₂VAl, a false gap of about 1 eV. In later tests with the DFT code on ScAs and WSi₂, whose bands overlap by over 1 eV, it had the right signs, and missed their small coefficients by up to 7 μV/K. In our tests on 16 doped crystals with gaps under 1 eV in r²SCAN, it missed 66 measured coefficients by 20 μV/K in the median, and nine in ten by under 70."}, "notes": ["BoltzTraP2 interpolated the bands from 61 k-points that symmetry leaves distinct, and misses further points near the edges by about 7 meV.", "The undoped values hang on the gap, and the coefficient above all on the assumption that electrons and holes have the same relaxation time. At 300 K they hold only for a perfect crystal, since a real one's defects can outnumber so few carriers.", "Each mass is that of one parabolic band with as many holes and the same conductivity or Seebeck coefficient. Those are of the holes alone, and count the undoped crystal's own among them.", "The values without an axis are for grains of all orientations side by side.", "While one sign of carrier conducts, the coefficient depends on how the relaxation time changes with energy, and not on its length. The second set of values has scattering in proportion to the density of states, which in doped crystals missed measurements by more, nearly always falling short, and sometimes had the wrong sign.", "Doping only moves the Fermi level in the static crystal's bands, which is crude at 10²¹ per cm³. Phonon drag and polarons are left out, and whether the crystal can be so doped or so heated isn't calculated.", "The remaining notes are on the crystal's structure and ground state.", "A real form can lie above another if it is made at high pressure or temperature. DFT can also misrank two forms, as r²SCAN puts rutile above anatase, and hcp Co above bcc.", "With spin–orbit coupling a gap in r²SCAN+rVV10 is usually too narrow, so it needn't be nearer the real one than the gap without."], "caution": "Some of these results are doubtful; see the notes after them.", "structure": {"cell": {"a": 4.597, "c": 7.575}, "sites": [["In", "2b", "1/3", "2/3", 0], ["Sb", "2b", "1/3", "2/3", 0.3737]], "relaxed_in": "r²SCAN+rVV10", "starting_structure": "a calculated one from the Materials Project"}, "values": {"net_doping_per_cm3": [1e+18, 1e+19, 1e+20, 1e+21], "seebeck_coefficient_microvolt_per_K": {"300 K": [296, 160, 71, null], "600 K": [-13, 252, 128, null], "900 K": [-89, 184, 171, null]}, "seebeck_coefficient_with_scattering_by_density_of_states_microvolt_per_K": {"300 K": [-54, 41, 38, null], "600 K": [-153, -174, 54, null], "900 K": [-88, -163, -17, null]}, "seebeck_coefficient_by_axis_microvolt_per_K": {"a": {"300 K": [290, 153, 67, null], "600 K": [4, 246, 123, null], "900 K": [-84, 187, 166, null]}, "c": {"300 K": [325, 185, 82, null], "600 K": [-54, 272, 140, null], "900 K": [-98, 177, 182, null]}}, "conductivity_over_relaxation_time_1e18_per_ohm_m_s": {"300 K": [0.11, 0.81, 5.8, null], "600 K": [0.26, 0.7, 5.7, null], "900 K": [0.83, 0.83, 5.5, null]}, "conductivity_over_relaxation_time_by_axis_1e18_per_ohm_m_s": {"a": {"300 K": [0.14, 0.95, 6.2, null], "600 K": [0.27, 0.78, 6.0, null], "900 K": [0.83, 0.88, 5.8, null]}, "c": {"300 K": [0.063, 0.54, 5.1, null], "600 K": [0.23, 0.54, 5.1, null], "900 K": [0.81, 0.73, 5.1, null]}}, "undoped_seebeck_coefficient_microvolt_per_K": {"300 K": -193, "600 K": -130, "900 K": -115}, "undoped_seebeck_coefficient_with_scattering_by_density_of_states_microvolt_per_K": {"300 K": -202, "600 K": -102, "900 K": -74}, "undoped_seebeck_coefficient_by_axis_microvolt_per_K": {"a": {"300 K": -179, "600 K": -121, "900 K": -113}, "c": {"300 K": -225, "600 K": -148, "900 K": -119}}, "undoped_conductivity_over_relaxation_time_1e18_per_ohm_m_s": {"300 K": 0.047, "600 K": 0.38, "900 K": 0.96}, "undoped_conductivity_over_relaxation_time_by_axis_1e18_per_ohm_m_s": {"a": {"300 K": 0.049, "600 K": 0.39, "900 K": 0.96}, "c": {"300 K": 0.044, "600 K": 0.38, "900 K": 0.95}}, "undoped_carriers_of_each_sign_per_cm3": {"300 K": 3.4e+16, "600 K": 4.4e+17, "900 K": 1.6e+18}, "fermi_level_below_the_valence_band_top_eV": {"300 K": [-0.02, 0.05, 0.18, null], "600 K": [-0.12, -0.01, 0.17, null], "900 K": [-0.21, -0.08, 0.14, null]}, "conductivity_mass_in_electron_masses": {"300 K": [0.26, 0.35, 0.49, null], "600 K": [0.39, 0.42, 0.49, null], "900 K": [0.46, 0.47, 0.51, null]}, "seebeck_mass_in_electron_masses": {"300 K": [0.24, 0.31, 0.53, null], "600 K": [0.39, 0.42, 0.53, null], "900 K": [0.47, 0.48, 0.54, null]}, "highest_power_factor_over_relaxation_time_1e10_W_per_m_K2_s": {"300 K": 3.0, "600 K": 9.4, "900 K": 18}, "doping_at_that_power_factor_per_cm3": {"300 K": 8e+19, "600 K": 1e+20, "900 K": 2e+20}, "seebeck_coefficient_at_that_power_factor_microvolt_per_K": {"300 K": 81, "600 K": 113, "900 K": 119}, "with_a_coefficient_of_at_least_100_microvolt_per_K": {"highest_power_factor_over_relaxation_time_1e10_W_per_m_K2_s": {"300 K": 2.9}, "doping_at_that_power_factor_per_cm3": {"300 K": 5e+19}, "seebeck_coefficient_at_that_power_factor_microvolt_per_K": {"300 K": 100}}, "gap_of_these_bands_eV": 0.12}, "ground_state": {"method": "r²SCAN+rVV10", "program": "dft", "energy_above_hull_meV_per_atom": 9, "magnetic_order": "none"}, "notes_on_the_results": {"notes": ["The bands are r²SCAN's, corrected by a fit to HSE06's own levels at 49 k-points. Near the edges the fit misses a point that is left out of it by about 16 meV, on average.", "The bands have a gap of 0.12 eV, against next to no gap or overlap in r²SCAN with spin–orbit coupling. A narrow gap or an overlap can change much with the method, and these results with it.", "Within 0.3 eV of their top, the valence bands have maxima at Γ (one valley) and at Γ (one valley, 0.11 eV lower).", "The undoped crystal's own electrons and holes change the coefficient by 10 μV/K or more up to 10¹⁸ per cm³ at 300 K, up to 10¹⁹ at 600 K and up to 10¹⁹ at 900 K, and the second set's often at heavier doping and lower temperature too. Those values, of which some even have their sign reversed, hang on the gap, and on giving electrons and holes the same relaxation time.", "A null Seebeck coefficient at one doping is where the Fermi level would lie over 0.5 eV beyond the gap, which wasn't calculated.", "The highest power factor is sought among the dopings of 10¹⁷ to 10²¹ per cm³ that give the coefficient the carriers' own sign, and leave the Fermi level within 0.5 eV of the gap. At 300 K its coefficient is under 100 μV/K in size, so the carriers' own conduction of heat would leave a poor thermoelectric.", "The remaining notes are on the crystal's structure and ground state.", "The crystal lies 9 meV per atom above another structure of this formula, a measured one (COD 9008853) in space group F-43m.", "In r²SCAN+rVV10, a gap as narrow as this crystal's is often half the real one, or less."]}, "run_times": {"this_property": ["r²SCAN single point, 2 runs (4 atoms): 12 s (75 k-points) and 14 s (320 k-points) on 4 vCPUs (Intel Xeon).", "r²SCAN single point with band energies, 2 runs (4 atoms, 196 k-points): 13 s (bands at 3 k-points) and 25 s (bands at 90 k-points) on 4 vCPUs (Intel Xeon).", "r²SCAN+SOC single point with band energies, 5 runs (4 atoms, 196 k-points): from 18 s (bands at 9 k-points) to 57 s (bands at 30 k-points) on 4 vCPUs (Intel Xeon), summing to 2.8 min.", "Gaussian-process model of a hybrid's correction to the bands, 4 runs: 1 to 2 s each on 4 vCPUs (AMD EPYC), summing to 5 s.", "HSE06+SOC single point with band energies, 3 runs (4 atoms, 75 k-points, light settings): from 72 s (bands at 7 k-points) to 2.1 min (bands at 18 k-points) on 16 vCPUs (AMD EPYC), summing to 4.7 min.", "BoltzTraP2, band interpolation and Boltzmann transport (4 atoms, 12 bands, 61 irreducible k-points): 13 s on 4 vCPUs (AMD EPYC).", "BoltzTraP2, band interpolation and search for valleys (4 atoms, 12 bands, 61 irreducible k-points): 10 s on 4 vCPUs (AMD EPYC).", "Together these used 93 vCPU-minutes."]}}